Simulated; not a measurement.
{"molecule": "GeH2Me2", "what": "How dimethylgermane ionises, takes up an electron and breaks into ions, in the gas", "formula": "C2H8Ge", "ligands": {"Me": "methyl"}, "about": "Each species is calculated as one molecule in vacuum, in its lowest form found. Molecules are chosen to fill series, and some have never been made.", "series": ["The ions of MH2Me2, in the gas", "The ions of GeMe2X2, in the gas", "The ions of GeH2X2, in the gas", "The ions of GeHₙMe2, in the gas", "The ions of GeH₄₋ₙMeₙ, in the gas", "The ions of GeH2Meₙ, in the gas", "Ions by the loss of H from MH2Me2, in the gas", "Ions by the loss of X from GeMe2X2, in the gas", "Ions by the loss of H from GeH2X2, in the gas", "Ions by the loss of H from GeH₄₋ₙMeₙ, in the gas", "Ions by the loss of H from GeH2Meₙ, in the gas", "Ions by the loss of Me from MH2Me2, in the gas", "Ions by the loss of Me from GeMe2X2, in the gas", "Ions by the loss of X from GeH2X2, in the gas", "Ions by the loss of Me from GeHₙMe2, in the gas", "Ions by the loss of Me from GeH₄₋ₙMeₙ, in the gas"], "method": {"program": "PySCF 2.15.1, with density fitting. Our own code converges most of its orbitals, by direct minimisation, moves the atoms, and does some of its sums in a faster order.", "structures": "Relaxed in ωB97X-D3(BJ) and def2-TZVP (def2-SVP on C and H past 12 atoms), with core potentials beyond Kr, and with diffuse s and p functions for an anion. Differences of its forces gave the harmonic vibrations. Hirshfeld's charges and spins rest on spherical, spin-restricted Hartree–Fock atoms in their ground configurations, with fractional fillings.", "search": "A neutral's shapes, conformers and spins were searched with the learned potential OrbMol-v2, and then with DFT. Each ion was relaxed in its likely spins, first in def2-SVP, from the neutral's structure, from forms that the potential proposed and, with up to 8 atoms, from stretched and bent ones. It's the lowest form that any start reached, even if its bonds changed. Other isomers weren't searched for, and may lie lower.", "energies": "Differences of single points on those structures, with all electrons and scalar relativity (X2C), in x2c-TZVPPall with diffuse s, p and d functions (on H, x2c-TZVPall with a diffuse s). Each electronic state is the lowest found in ωB97X-D3(BJ), and the other methods start from it. Open shells are unrestricted, and so is a singlet where that was found to lower it. The main method is ωB97M-V, whose VV10 term is added after convergence, and B2GP-PLYP is a double hybrid. Each species has the spin that is lowest in ωB97M-V, unless all three other functionals put another lower. PBE0, and r²SCAN more so, tend to spread a hole or an extra electron too widely, which makes such ions too stable. An anion counts only if it holds its electron, in ωB97M-V and at its own structure, since the energy of one that doesn't depends on the basis.", "CCSD(T)": "On BHandHLYP's determinant of the same state, in x2c-QZVPPall with diffuse s to f functions (on H, x2c-TZVPPall with diffuse s and p). The empty orbitals are cut to the natural ones with fillings over about 10⁻⁴, and MP2 adds the rest. The valence is correlated, with the outer core of groups 1 to 12 and the filled d shell of groups 13 and 14. It isn't extrapolated to a complete basis.", "shared_terms": "Every method's value includes the same spin–orbit shift, from two-component X2C with Boettger's screening, in a split-valence basis, with 30% exact and 70% non-collinear Slater exchange, whose spin part is scaled where a transition metal's spin would otherwise change. In tests that scaling itself lowered a state by up to 0.14 eV (2% of an ionisation energy), and which states had it isn't recorded. The shift can also miss much of a degenerate level's lowering, which matters most in small radicals of heavy metals. Adiabatic values and thresholds are for 0 K, with the same unscaled zero-point energies. Vertical ones have none. An affinity is positive where the anion lies below the neutral.", "neutrals_whose_search_was_refined_in_PBE0-D3(BJ)_in_dft": ["GeH2Me2", "GeHMe2", "GeH2Me", "CH3"]}, "checks_against_measurements": ["On 58 measured vertical ionisation energies of main-group molecules (all closed-shell, and mostly halides, hydrides and organics), ωB97M-V is off by a mean of 0.14 eV (1.3%), which passes the limit of 3% that was set beforehand, as do its trends. It had no case like this one, so this counts as unchecked.", "On 34 measured adiabatic ionisation energies of main-group molecules (mostly small hydrides, halides and alkyls, and none of Ga, In, Sn or Zn), ωB97M-V is off by a mean of 0.16 eV (1.6%), which passes the limit of 3% that was set beforehand, as do its trends. It had no case like this one, so this counts as unchecked.", "On 16 measured thresholds of dissociative ionisation (of halomethanes, three hydrides and three carbonyls), ωB97M-V is off by a mean of 0.25 eV (2.1%), which passes the limit of 3% that was set beforehand, as do its trends. It had no case like this one, so this counts as unchecked.", "Vertical affinities and the other thresholds have no check of their own."], "check_of_the_search": "120 of these molecules, of up to 25 atoms, were drawn at random and calculated again from other starts, with twice the search. Of 63 main-group ones, 59 kept their ionisation energies and adiabatic affinity within 0.05 eV (about 0.5% of an ionisation energy), and in 1 a value changed by over 0.2 eV or only one search found the ion. Of 57 with a transition metal, 54 kept their ionisation energies and adiabatic affinity within 0.05 eV (about 0.5% of an ionisation energy), and in none a value changed by over 0.2 eV or only one search found the ion.", "check_in_a_second_code": "Psi4 1.11 repeated ωB97M-V's single points for 56 small molecules drawn at random, from its own first guess and with no search for the electronic state. Of 99 adiabatic ionisation energies and affinities, 88 agree within 0.02 eV (about 0.2% of an ionisation energy, or 1% of an affinity), and 9 differ by over 0.1 eV. In 8 of those Psi4's total energies are the higher, as they would be if it stopped in a higher state. The median difference is 0.3 meV. ", "ionisation": {"vertical_ionisation_energy": {"eV": {"ωB97M-V": 10.7, "PBE0-D3(BJ)": 10.54, "r²SCAN-D4": 10.44, "B2GP-PLYP-D3(BJ)": 10.68, "CCSD(T)": 10.8}, "agreement": "They agree on its sign, and span 0.36 eV (3% of ωB97M-V's).", "of_which_eV": {"spin–orbit": -0.02}}, "adiabatic_ionisation_energy": {"eV": {"ωB97M-V": 9.6, "PBE0-D3(BJ)": 9.52, "r²SCAN-D4": 9.44, "B2GP-PLYP-D3(BJ)": 9.58, "CCSD(T)": 9.72}, "agreement": "They agree on its sign, and span 0.28 eV (3% of ωB97M-V's).", "of_which_eV": {"zero-point": -0.09, "spin–orbit": 0.0}}, "the_ion's_relaxation_from_the_neutral's_structure_in_ωB97M-V_eV": -1.02, "the_orbital_that_is_emptied_in_ωB97M-V": {"percent_on": {"C 2p": 67, "Ge 4p": 21, "H 1s": 7}, "rms_radius_Å": 1.8, "without_that_electron_it_is_a": "doublet"}}, "attachment": {"notes": ["At the neutral's structure, GeH2Me2⁻ isn't bound in these calculations, so no vertical affinity is given.", "No form of GeH2Me2⁻ was found that holds its electron and lies less than 1 eV above GeH2Me2, in ωB97X-D3(BJ) and without zero-point energy."]}, "breaking": {"a_threshold_is": "The least energy that an electron has to bring, for two parts at rest in their lowest forms. An ion can appear later than that, since no barrier or rate of breaking is calculated, and attachment happens only at the molecule's resonances, which aren't calculated either. A negative threshold means that the step gives out energy. To break a bond into neutrals or an ion pair, an electron usually has to excite the molecule first, which can take several eV more than the energy given. Only the breaks that are listed were calculated, and another, such as one within a ligand or the loss of H2 or HX, may need less.", "breaks": [{"parts": [{"species": "GeHMe2", "name": "hydridodimethylgermanium", "spins": {"GeHMe2": "doublet", "GeHMe2⁺": "singlet", "GeHMe2⁻": "singlet"}, "in_ωB97M-V_eV": {"adiabatic ionisation energy": 6.69, "adiabatic electron affinity": 1.27}}, {"species": "H", "name": "hydrogen atom", "spins": {"H": "doublet", "H⁺": "singlet", "H⁻": "singlet"}, "in_ωB97M-V_eV": {"adiabatic ionisation energy": 13.45, "adiabatic electron affinity": 0.76}}], "thresholds": [{"bond dissociation energy at 0 K": "GeH2Me2 → GeHMe2 + H", "eV": {"ωB97M-V": 3.59, "PBE0-D3(BJ)": 3.48, "r²SCAN-D4": 3.49, "B2GP-PLYP-D3(BJ)": 3.55, "CCSD(T)": 3.65}, "agreement": "They agree on its sign, and span 0.17 eV (5% of ωB97M-V's).", "of_which_eV": {"zero-point": -0.25, "spin–orbit": 0.0}}, {"dissociative ionisation": "e⁻ + GeH2Me2 → GeHMe2⁺ + H + 2 e⁻", "eV": {"ωB97M-V": 10.28, "PBE0-D3(BJ)": 10.22, "r²SCAN-D4": 10.34, "B2GP-PLYP-D3(BJ)": 10.25, "CCSD(T)": 10.43}, "agreement": "They agree on its sign, and span 0.21 eV (2% of ωB97M-V's).", "of_which_eV": {"zero-point": -0.25, "spin–orbit": 0.0}, "dissociation_energy_of_GeH2Me2⁺_into_these_in_ωB97M-V_eV": 0.68}, {"dissociative ionisation": "e⁻ + GeH2Me2 → GeHMe2 + H⁺ + 2 e⁻", "eV": {"ωB97M-V": 17.04, "PBE0-D3(BJ)": 17.12, "r²SCAN-D4": 17.1, "B2GP-PLYP-D3(BJ)": 17.13, "CCSD(T)": 17.25}, "agreement": "They agree on its sign, and span 0.21 eV (1% of ωB97M-V's).", "of_which_eV": {"zero-point": -0.25, "spin–orbit": 0.0}, "dissociation_energy_of_GeH2Me2⁺_into_these_in_ωB97M-V_eV": 7.44}, {"dissociative attachment": "e⁻ + GeH2Me2 → GeHMe2⁻ + H", "eV": {"ωB97M-V": 2.32, "PBE0-D3(BJ)": 2.31, "r²SCAN-D4": 2.3, "B2GP-PLYP-D3(BJ)": 2.35, "CCSD(T)": 2.36}, "agreement": "They agree on its sign, and span 0.06 eV (3% of ωB97M-V's).", "of_which_eV": {"zero-point": -0.32, "spin–orbit": 0.0}}, {"dissociative attachment": "e⁻ + GeH2Me2 → GeHMe2 + H⁻", "eV": {"ωB97M-V": 2.83, "PBE0-D3(BJ)": 2.9, "r²SCAN-D4": 2.82, "B2GP-PLYP-D3(BJ)": 3.04, "CCSD(T)": 2.93}, "agreement": "They agree on its sign, and span 0.22 eV (8% of ωB97M-V's).", "of_which_eV": {"zero-point": -0.25, "spin–orbit": 0.0}}, {"ion pair": "e⁻ + GeH2Me2 → GeHMe2⁺ + H⁻ + e⁻", "eV": {"ωB97M-V": 9.51, "PBE0-D3(BJ)": 9.63, "r²SCAN-D4": 9.66, "B2GP-PLYP-D3(BJ)": 9.74, "CCSD(T)": 9.71}, "agreement": "They agree on its sign, and span 0.23 eV (2% of ωB97M-V's).", "of_which_eV": {"zero-point": -0.25, "spin–orbit": 0.0}}]}, {"parts": [{"species": "GeH2Me", "name": "dihydrido(methyl)germanium", "spins": {"GeH2Me": "doublet", "GeH2Me⁺": "singlet", "GeH2Me⁻": "singlet"}, "in_ωB97M-V_eV": {"adiabatic ionisation energy": 7.24, "adiabatic electron affinity": 1.41}}, {"species": "CH3", "name": "methyl radical", "spins": {"CH3": "doublet", "CH3⁺": "singlet", "CH3⁻": "singlet"}, "in_ωB97M-V_eV": {"adiabatic ionisation energy": 9.74, "adiabatic electron affinity": 0.05}}], "thresholds": [{"bond dissociation energy at 0 K": "GeH2Me2 → GeH2Me + CH3", "eV": {"ωB97M-V": 3.36, "PBE0-D3(BJ)": 3.28, "r²SCAN-D4": 3.1, "B2GP-PLYP-D3(BJ)": 3.33, "CCSD(T)": 3.38}, "agreement": "They agree on its sign, and span 0.28 eV (8% of ωB97M-V's).", "of_which_eV": {"zero-point": -0.24, "spin–orbit": 0.0}}, {"dissociative ionisation": "e⁻ + GeH2Me2 → GeH2Me⁺ + CH3 + 2 e⁻", "eV": {"ωB97M-V": 10.59, "PBE0-D3(BJ)": 10.59, "r²SCAN-D4": 10.54, "B2GP-PLYP-D3(BJ)": 10.58, "CCSD(T)": 10.7}, "agreement": "They agree on its sign, and span 0.16 eV (2% of ωB97M-V's).", "of_which_eV": {"zero-point": -0.23, "spin–orbit": 0.0}, "dissociation_energy_of_GeH2Me2⁺_into_these_in_ωB97M-V_eV": 0.99}, {"dissociative ionisation": "e⁻ + GeH2Me2 → GeH2Me + CH3⁺ + 2 e⁻", "eV": {"ωB97M-V": 13.09, "PBE0-D3(BJ)": 13.27, "r²SCAN-D4": 13.26, "B2GP-PLYP-D3(BJ)": 13.11, "CCSD(T)": 13.19}, "agreement": "They agree on its sign, and span 0.18 eV (1% of ωB97M-V's).", "of_which_eV": {"zero-point": -0.2, "spin–orbit": 0.0}, "dissociation_energy_of_GeH2Me2⁺_into_these_in_ωB97M-V_eV": 3.49}, {"dissociative attachment": "e⁻ + GeH2Me2 → GeH2Me⁻ + CH3", "eV": {"ωB97M-V": 1.95, "PBE0-D3(BJ)": 1.95, "r²SCAN-D4": 1.76, "B2GP-PLYP-D3(BJ)": 2.01, "CCSD(T)": 1.98}, "agreement": "They agree on its sign, and span 0.25 eV (13% of ωB97M-V's).", "of_which_eV": {"zero-point": -0.3, "spin–orbit": 0.0}}, {"dissociative attachment": "e⁻ + GeH2Me2 → GeH2Me + CH3⁻", "eV": {"ωB97M-V": 3.3, "PBE0-D3(BJ)": 3.35, "r²SCAN-D4": 3.23, "B2GP-PLYP-D3(BJ)": 3.38, "CCSD(T)": 3.33}, "agreement": "They agree on its sign, and span 0.15 eV (5% of ωB97M-V's).", "of_which_eV": {"zero-point": -0.27, "spin–orbit": 0.0}}, {"ion pair": "e⁻ + GeH2Me2 → GeH2Me⁺ + CH3⁻ + e⁻", "eV": {"ωB97M-V": 10.54, "PBE0-D3(BJ)": 10.67, "r²SCAN-D4": 10.67, "B2GP-PLYP-D3(BJ)": 10.62, "CCSD(T)": 10.65}, "agreement": "They agree on its sign, and span 0.13 eV (1% of ωB97M-V's).", "of_which_eV": {"zero-point": -0.26, "spin–orbit": 0.0}}]}], "notes": ["In ωB97M-V the lowest dissociative ionisation here is e⁻ + GeH2Me2 → GeHMe2⁺ + H + 2 e⁻, at 10.28 eV. It's the lowest in the other methods too.", "In ωB97M-V the lowest dissociative attachment here is e⁻ + GeH2Me2 → GeH2Me⁻ + CH3, at 1.95 eV. It's the lowest in the other methods too."]}, "structures": [{"species": "GeH2Me2", "spin": "singlet", "in_ωB97X-D3(BJ)": {"parts": [{"part": "Ge", "count": 1, "Hirshfeld_charge_e": 0.32}, {"part": "H", "count": 2, "distances_Å": {"Ge–H": 1.541}, "Hirshfeld_charge_e": -0.07}, {"part": "Me", "count": 2, "distances_Å": {"Ge–C": 1.954}, "Hirshfeld_charge_e": -0.09}], "angles_degrees": {"C–Ge–C": [110], "C–Ge–H": [110], "H–Ge–H": [108]}, "zero_point_energy_eV": 2.434, "atoms_Å": "Ge 0.000 0.000 0.000; H -0.612 -1.409 0.120; H 0.767 0.297 1.303; C -1.424 1.316 -0.240; H -2.117 1.297 0.602; H -1.001 2.320 -0.317; H -1.983 1.106 -1.154; C 1.232 0.054 -1.515; H 1.681 1.045 -1.601; H 2.032 -0.678 -1.393; H 0.700 -0.166 -2.443"}}, {"species": "GeH2Me2⁺", "spin": "doublet", "⟨S²⟩_in_ωB97M-V": 0.75, "starts_relaxed": {"by the learned potential": 20, "by DFT": 2}, "in_ωB97X-D3(BJ)": {"parts": [{"part": "Ge", "count": 1, "Hirshfeld_charge_e": 0.56, "Hirshfeld_spin": 0.23}, {"part": "H", "count": 2, "distances_Å": {"Ge–H": 1.523}, "Hirshfeld_charge_e": 0.01, "Hirshfeld_spin": 0.02}, {"part": "Me", "count": 1, "distances_Å": {"Ge–C": 2.349}, "Hirshfeld_charge_e": 0.34, "Hirshfeld_spin": 0.69}, {"part": "Me", "count": 1, "distances_Å": {"Ge–C": 1.915}, "Hirshfeld_charge_e": 0.09, "Hirshfeld_spin": 0.05}], "angles_degrees": {"C–Ge–C": [100], "C–Ge–H": [95, 120], "H–Ge–H": [116]}, "zero_point_energy_eV": 2.34, "atoms_Å": "Ge 0.000 0.000 0.000; H -0.940 -1.195 0.099; H 0.491 0.580 1.320; C -1.699 1.589 -0.321; H -2.231 1.387 0.606; H -1.074 2.476 -0.373; H -2.110 1.193 -1.246; C 1.026 0.268 -1.595; H 1.432 1.278 -1.636; H 1.862 -0.441 -1.550; H 0.436 0.050 -2.485"}}], "run_times": ["ωB97X-D3(BJ) relaxations of a neutral species, with its vibrations, and its single points in four functionals and with spin–orbit coupling, and its ions at that structure, its Hartree–Fock orbitals and its dipole in small fields, in PySCF, 5 runs (1 to 11 atoms): 6 to 372 s each on 4 vCPUs (AMD EPYC, Intel Xeon).", "CCSD(T) in a quadruple-zeta basis, in PySCF, 12 runs (7 to 11 atoms): 36 to 473 s each on 8 vCPUs (AMD EPYC, Intel Xeon).", "search over the ions' shapes, conformers and spins, with the learned potential OrbMol-v2, 4 runs (4 to 11 atoms): 24 to 51 s each on 4 vCPUs (AMD EPYC).", "ωB97X-D3(BJ) relaxations of a cation, with its vibrations, and its single points in four functionals and with spin–orbit coupling, in PySCF, 5 runs (1 to 11 atoms): 4 to 629 s each on 4 vCPUs (AMD EPYC).", "ωB97X-D3(BJ) relaxations of an anion, in PySCF (11 atoms): 189 s on 4 vCPUs (AMD EPYC).", "ωB97X-D3(BJ) relaxations of an anion, with its vibrations, and its single points in four functionals and with spin–orbit coupling, in PySCF, 4 runs (1 to 10 atoms): 4 to 396 s each on 4 vCPUs (AMD EPYC).", "CCSD(T) in a quadruple-zeta basis, in PySCF, 6 runs (1 to 4 atoms): 4 to 14 s each on 4 vCPUs (AMD EPYC)."]}